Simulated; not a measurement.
{"material": "amorphous SiO₂/largely crystalline HfO₂ with an oxide layer of 75% Dy and 25% Sr", "family": "dipole layers between amorphous silica and largely crystalline hafnia", "design": {"dopant": "Dy", "codopant": "Sr", "share": 25}, "added_cations_1e14_per_cm2": {"Dy": 5.44, "Sr": 1.81}, "method": "Learned potentials made this structure. NEP89 quenched the two films, and PET-MAD relaxed them, and then, with every mass set to 25 u, melted the middle of the stack at 5000 K, held it at 3200 K for 4.5 ps, cooled it to 1400 K in 9 ps and then to 100 K, and relaxed it. r²SCAN in our DFT code at 500 eV (PAW, Γ point, dipole correction) then relaxed it for up to 12 steps, towards 0.12 eV/Å. Atoms tagged 0 stayed where the potentials put them, and those tagged 2 moved as one body. The undoped stacks' and crystalline oxides' values were calculated beforehand in our DFT code, with the same PAW files. A threshold shift is the vacuum step of a blank, which is the same stack with a layer of HfO₂, less this stack's. The learned potential is poor for open 4f shells, so it melted Y in place of Dy, and only the DFT relaxation tells the two apart. There Dy is trivalent, with its 4f electrons held in the core, so their levels are left out of the gap.", "check_against_measurements": "This method missed its check: for six elements, differences between mean shifts were 0.32 V off, where 0.25 was allowed and predicting no change gives 0.44. That supports a large change's direction, and not its size. The other quantities are unchecked. Measured with Dy alone, in other stacks: about −0.25 V from a 1 nm cap, of which an unknown share reached the interface (Van Elshocht et al., Journal of Vacuum Science and Technology B 27, 209, 2009). Measured with Sr alone, in other stacks: the most negative of five caps of unknown dose (Kirsch et al., Applied Physics Letters, 2008), whose shifts were 0.25 to 0.6 V in size (Sivasubramani et al., VLSI Symposium 2007).", "limits": "There is no silicon channel, gate metal or fixed charge, and the layer was put at the interface by hand. The potentials have no explicit long-range electrostatics. PET-MAD's energies favour large dipoles more than r²SCAN's do, so it probably exaggerates differences between layers. The slab's free faces can set its gap. The melt's height is fixed by an assumed volume for each oxide, which the added thickness mostly repeats.", "note": "This is one small glass. Its step scatters from glass to glass by 0.6 to 1.2 V, depending on the layer, so only the mean of many is a prediction. A state's shares are as our DFT code divides it among the atoms, and another division would give other shares.", "caution": "Some of these results are doubtful; see the notes after them.", "zero_of_the_shifts": "The blank only adds HfO₂ to HfO₂, which should shift nothing, yet its vacuum step lies 0.26 ± 0.05 V from that of the stack with no layer, for an unknown cause. So the zero of these shifts is unsure by about that much, and those from the blank were mostly more negative than the measured ones.", "threshold_shift_of_all_cells_V": {"mean": -0.654, "standard_error": 0.077, "cells": 128, "mean_from_the_stack_with_no_layer": -0.39}, "r2SCAN": {"vacuum_step_hafnia_less_silica_eV": -1.3, "slab_gap_eV": 4.495, "highest_filled_state_shares": {"Si": 0.02, "O": 0.95, "Hf": 0.0, "Sr": 0.01, "Dy": 0.02}, "lowest_empty_state_shares": {"Si": 0.0, "O": 0.4, "Hf": 0.6, "Sr": 0.0, "Dy": 0.0}, "threshold_shift_V": 0.053, "largest_force_left_eV_per_angstrom": 0.073, "dopants": {"Dy": {"effective_coordination_number": 5.28, "oxygen_bond_angstrom": 2.255, "share_of_its_oxygens_on_Si": 0.46, "share_of_its_oxygens_on_Hf": 0.54}, "Sr": {"effective_coordination_number": 5.58, "oxygen_bond_angstrom": 2.572, "share_of_its_oxygens_on_Si": 0.3, "share_of_its_oxygens_on_Hf": 0.6}}, "Si_O_Si_bridges": 41, "oxygens_on_one_Si": 15, "O_O_bonds": 0}, "structure_from_the_learned_potentials": {"cell_angstrom": [10.5, 10.5, 29.0], "elements": "Si O O O O O O Si O Si O O Si O Si Si O O O O O O O Si O Si Si Si O Si O O Si O Si O O O Si Si O O O O O O Si Si O O O O O O Si Si O O O O O Si Si O O O O Si O Si O Si Hf O O Hf O O Hf Hf Hf O O Hf O O Hf O O O O O O Hf Hf O O Hf O O O O O O O O Hf O O Hf O O Hf Hf O O Hf O O O O O O Hf O Hf O O O Hf O O O Hf Hf Hf Hf O O O O O Hf Hf Sr O O Dy Dy O Dy O Dy O O Sr O Dy O O O Dy O", "tags": "1110101010101110100110010101011000111110100101100001110011010011010000012111122211122211212122121112111211122212212212112221211112122121212122221111111111111111111", "positions_angstrom": [[6.441, 4.229, 11.602], [4.612, 0.792, 12.105], [3.46, 2.064, 14.186], [4.388, 4.452, 6.156], [2.032, 1.116, 12.042], [7.135, 4.186, 6.089], [0.905, 2.509, 9.541], [8.097, 5.47, 6.464], [4.872, 4.536, 11.348], [2.338, 1.19, 5.9], [6.223, 1.349, 9.918], [5.652, 2.505, 7.533], [5.922, 7.898, 9.669], [6.878, 6.587, 9.969], [8.419, 6.346, 12.662], [0.326, 8.301, 8.525], [8.334, 7.852, 12.095], [5.387, 7.601, 8.133], [7.51, 8.94, 7.067], [5.417, 7.929, 15.587], [2.853, 6.169, 10.744], [2.685, 3.723, 7.868], [7.8, 0.941, 7.657], [1.717, 2.418, 11.011], [9.202, 10.196, 5.511], [8.172, 4.553, 14.833], [0.176, 9.542, 5.843], [2.846, 7.804, 10.555], [9.549, 5.746, 5.763], [6.067, 1.208, 11.555], [7.058, 5.445, 12.49], [5.148, 8.707, 5.872], [6.307, 1.23, 8.305], [0.181, 9.492, 7.457], [3.316, 0.929, 13.079], [6.507, 2.716, 12.207], [9.564, 8.26, 9.568], [2.372, 8.414, 11.96], [7.3, 5.245, 9.162], [5.132, 10.328, 6.128], [9.743, 5.74, 11.957], [1.743, 5.409, 5.928], [5.978, 4.854, 8.37], [1.778, 8.331, 9.402], [0.517, 6.892, 7.735], [8.928, 3.586, 13.695], [3.452, 5.14, 11.86], [0.481, 6.482, 6.161], [0.49, 7.967, 5.375], [2.345, 2.781, 5.442], [3.814, 0.568, 5.582], [7.072, 9.026, 10.082], [4.487, 8.148, 10.407], [2.232, 3.944, 11.858], [2.765, 4.144, 6.298], [6.256, 7.944, 6.803], [7.466, 4.132, 10.323], [7.164, 0.312, 12.254], [8.501, 5.274, 8.04], [6.923, 8.617, 17.861], [6.557, 0.323, 5.465], [7.849, 10.387, 6.396], [5.848, 9.075, 16.633], [9.528, 10.023, 11.446], [1.267, 0.123, 5.27], [3.145, 2.171, 9.99], [5.297, 0.058, 7.754], [2.272, 2.344, 8.613], [1.971, 1.234, 7.484], [5.749, 4.013, 6.979], [7.004, 6.656, 6.184], [8.591, 8.857, 10.782], [10.042, 2.14, 23.294], [1.973, 2.047, 18.009], [7.201, 3.867, 20.037], [0.625, 5.65, 19.595], [9.963, 0.4, 19.694], [3.644, 3.889, 23.721], [2.202, 7.387, 22.199], [4.792, 5.637, 23.287], [0.254, 4.336, 12.845], [4.477, 1.956, 18.028], [4.567, 5.719, 17.91], [10.04, 5.639, 23.303], [6.042, 5.638, 21.702], [6.084, 0.387, 23.668], [3.292, 3.845, 18.234], [1.936, 3.864, 19.999], [8.892, 7.39, 23.73], [7.13, 2.367, 17.937], [8.896, 0.396, 23.729], [9.938, 6.015, 17.852], [8.893, 3.888, 23.724], [4.791, 9.135, 23.293], [0.504, 9.162, 19.571], [0.792, 9.132, 21.718], [9.771, 2.185, 17.84], [8.507, 3.878, 18.157], [0.958, 4.553, 14.658], [0.835, 3.891, 23.667], [7.192, 7.428, 20.1], [0.164, 2.643, 11.849], [2.012, 9.193, 18.129], [3.32, 9.136, 21.905], [9.915, 3.966, 19.645], [0.977, 7.846, 14.372], [3.172, 7.352, 18.22], [8.571, 2.14, 21.905], [0.836, 0.389, 23.667], [7.457, 7.389, 22.196], [4.639, 0.286, 19.934], [3.644, 7.387, 23.72], [10.043, 9.139, 23.304], [5.865, 5.625, 19.561], [8.57, 9.141, 21.918], [3.316, 5.638, 21.904], [0.519, 2.158, 19.515], [0.798, 2.138, 21.712], [4.655, 7.449, 19.687], [7.16, 0.333, 19.861], [0.79, 5.642, 21.716], [3.322, 2.136, 21.911], [6.085, 3.894, 23.668], [5.893, 2.147, 19.559], [3.644, 0.385, 23.724], [5.816, 9.11, 19.65], [3.639, 3.875, 16.282], [7.32, 5.659, 18.148], [1.968, 5.573, 18.04], [7.458, 0.39, 22.201], [1.96, 7.346, 19.958], [8.569, 5.64, 21.914], [6.084, 7.384, 23.663], [8.551, 7.343, 18.519], [7.455, 3.891, 22.196], [3.217, 0.382, 18.544], [4.791, 2.138, 23.3], [9.914, 7.393, 20.003], [6.045, 2.144, 21.717], [4.714, 3.89, 19.691], [0.834, 7.39, 23.677], [6.045, 9.134, 21.71], [2.206, 3.887, 22.195], [2.207, 0.386, 22.197], [1.291, 2.217, 15.51], [10.281, 0.683, 14.13], [9.614, 8.98, 17.969], [3.154, 7.969, 14.088], [0.75, 6.288, 15.9], [6.465, 10.492, 16.229], [0.691, 9.589, 12.983], [2.862, 10.097, 13.914], [8.433, 0.424, 17.988], [4.54, 9.285, 17.727], [2.905, 7.026, 16.144], [5.437, 2.15, 15.642], [8.625, 6.108, 14.313], [8.93, 1.454, 12.684], [8.926, 4.249, 16.212], [1.938, 0.425, 20.082], [6.571, 4.371, 15.07], [4.754, 5.591, 15.628], [3.662, 5.837, 13.336]]}, "structure_after_r2SCAN": {"cell_angstrom": [10.5, 10.5, 29.0], "elements": "Si O O O O O O Si O Si O O Si O Si Si O O O O O O O Si O Si Si Si O Si O O Si O Si O O O Si Si O O O O O O Si Si O O O O O O Si Si O O O O O Si Si O O O O Si O Si O Si Hf O O Hf O O Hf Hf Hf O O Hf O O Hf O O O O O O Hf Hf O O Hf O O O O O O O O Hf O O Hf O O Hf Hf O O Hf O O O O O O Hf O Hf O O O Hf O O O Hf Hf Hf Hf O O O O O Hf Hf Sr O O Dy Dy O Dy O Dy O O Sr O Dy O O O Dy O", "tags": "1110101010101110100110010101011000111110100101100001110011010011010000012111122211122211212122121112111211122212212212112221211112122121212122221111111111111111111", "positions_angstrom": [[6.305, 4.207, 11.492], [4.566, 0.54, 11.893], [3.527, 2.066, 13.819], [4.388, 4.452, 6.156], [1.978, 0.994, 11.895], [7.135, 4.186, 6.089], [0.89, 2.502, 9.483], [8.097, 5.47, 6.464], [4.788, 4.557, 11.049], [2.338, 1.19, 5.9], [6.263, 1.338, 9.906], [5.652, 2.505, 7.533], [5.934, 7.886, 9.65], [6.92, 6.594, 9.934], [8.273, 6.33, 12.48], [0.326, 8.301, 8.525], [8.24, 7.882, 12.055], [5.387, 7.601, 8.133], [7.51, 8.94, 7.067], [5.474, 7.84, 15.022], [2.739, 6.185, 10.566], [2.685, 3.723, 7.868], [7.8, 0.941, 7.657], [1.698, 2.361, 10.94], [9.202, 10.196, 5.511], [8.188, 4.441, 14.531], [0.176, 9.542, 5.843], [2.846, 7.82, 10.446], [9.549, 5.746, 5.763], [6.0, 1.181, 11.516], [6.863, 5.473, 12.371], [5.148, 8.707, 5.872], [6.307, 1.23, 8.305], [0.181, 9.492, 7.457], [3.302, 0.825, 12.869], [6.215, 2.727, 12.158], [9.563, 8.227, 9.555], [2.384, 8.441, 11.839], [7.31, 5.226, 9.153], [5.132, 10.328, 6.128], [9.52, 5.741, 11.636], [1.743, 5.409, 5.928], [5.978, 4.854, 8.37], [1.796, 8.394, 9.32], [0.517, 6.892, 7.735], [8.847, 3.573, 13.284], [3.383, 5.122, 11.62], [0.481, 6.482, 6.161], [0.49, 7.967, 5.375], [2.345, 2.781, 5.442], [3.814, 0.568, 5.582], [7.054, 9.045, 10.036], [4.501, 8.088, 10.396], [2.176, 3.936, 11.646], [2.765, 4.144, 6.298], [6.256, 7.944, 6.803], [7.427, 4.086, 10.3], [7.093, 0.376, 12.327], [8.501, 5.274, 8.04], [7.053, 8.352, 17.304], [6.557, 0.323, 5.465], [7.849, 10.387, 6.396], [5.997, 8.904, 16.112], [9.49, 10.01, 11.382], [1.267, 0.123, 5.27], [3.144, 2.128, 9.965], [5.297, 0.058, 7.754], [2.272, 2.344, 8.613], [1.971, 1.234, 7.484], [5.749, 4.013, 6.979], [7.004, 6.656, 6.184], [8.564, 8.841, 10.73], [10.196, 1.911, 22.766], [2.113, 1.839, 17.512], [7.356, 3.629, 19.523], [0.746, 5.421, 19.101], [10.097, 0.16, 19.152], [3.798, 3.66, 23.192], [2.356, 7.158, 21.67], [4.947, 5.408, 22.758], [0.148, 4.379, 12.488], [4.612, 1.761, 17.513], [4.701, 5.518, 17.44], [10.194, 5.41, 22.774], [6.196, 5.409, 21.174], [6.238, 0.158, 23.14], [3.429, 3.638, 17.77], [2.09, 3.642, 19.489], [9.046, 7.161, 23.201], [7.274, 2.126, 17.431], [9.05, 0.167, 23.2], [10.061, 5.766, 17.384], [9.047, 3.659, 23.196], [4.945, 8.905, 22.764], [0.638, 8.935, 19.052], [0.946, 8.903, 21.189], [9.923, 1.969, 17.345], [8.639, 3.63, 17.721], [0.912, 4.554, 14.244], [0.989, 3.662, 23.139], [7.345, 7.222, 19.574], [0.183, 2.563, 11.771], [2.172, 8.949, 17.651], [3.474, 8.907, 21.376], [10.068, 3.725, 19.182], [1.067, 7.816, 14.16], [3.325, 7.138, 17.797], [8.725, 1.911, 21.377], [0.99, 0.16, 23.139], [7.611, 7.16, 21.667], [4.775, 0.075, 19.408], [3.798, 7.158, 23.191], [10.197, 8.909, 22.776], [6.018, 5.416, 19.046], [8.724, 8.912, 21.39], [3.47, 5.408, 21.375], [0.665, 1.915, 19.009], [0.953, 1.909, 21.183], [4.816, 7.254, 19.211], [7.317, 0.091, 19.303], [0.944, 5.413, 21.187], [3.477, 1.907, 21.382], [6.239, 3.665, 23.139], [6.035, 1.909, 19.032], [3.799, 0.156, 23.195], [5.98, 8.912, 19.119], [3.668, 3.736, 15.819], [7.471, 5.427, 17.656], [2.099, 5.373, 17.569], [7.612, 0.161, 21.672], [2.098, 7.115, 19.478], [8.723, 5.411, 21.386], [6.238, 7.155, 23.135], [8.692, 7.121, 18.004], [7.609, 3.661, 21.667], [3.356, 0.172, 18.011], [4.945, 1.908, 22.771], [10.048, 7.177, 19.498], [6.199, 1.915, 21.188], [4.885, 3.669, 19.188], [0.988, 7.16, 23.148], [6.199, 8.904, 21.182], [2.36, 3.658, 21.666], [2.361, 0.157, 21.668], [1.317, 2.238, 15.128], [10.235, 0.607, 14.06], [9.778, 8.731, 17.424], [3.298, 7.976, 13.854], [0.9, 6.21, 15.573], [6.663, 10.316, 15.76], [0.692, 9.533, 12.902], [2.831, 10.1, 13.846], [8.595, 0.198, 17.403], [4.706, 9.109, 17.217], [3.042, 6.872, 15.755], [5.562, 1.979, 15.179], [8.59, 6.026, 14.097], [8.963, 1.377, 12.583], [9.04, 3.98, 15.79], [2.079, 0.204, 19.554], [6.613, 4.214, 14.804], [4.778, 5.425, 15.148], [3.655, 5.8, 13.08]]}, "notes_on_the_results": {"known_limit": "Where our DFT code holds a lanthanide's 4f shell in the core, it uses pslibrary's PAW files with an added f projector. That projector was set by agreement with VASP, so a repeat in VASP isn't wholly independent. "}, "run_times": ["melt and quench of 2 cells with the learned potential PET-MAD, 64 runs (163 atoms): 3,008 to 5,317 s each on 4 vCPUs (AMD EPYC, Intel Xeon).", "r²SCAN relaxation in our DFT code, 128 runs (163 atoms): 132 to 800 s each on 16 vCPUs (AMD EPYC, Intel Xeon).", "HSE06 single point in our DFT code, 4 runs (163 atoms): 485 to 1,202 s each on 16 vCPUs (AMD EPYC, Intel Xeon)."]}